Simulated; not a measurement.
{"property": "binding energies and charge levels of a defect pair", "host": "wurtzite AlN", "formula": "AlN", "space_group": "P6_3mc", "defect": "C on a site of N next to Ga on a site of Al", "symbol": "C_N–Ga_Al", "method": "The defects' values and the gaps are calculated by DFT, and not measured. The main ones are the hybrid HSE06's, with PBE0's and r²SCAN's beside them where those were obtained. The program is the DFT code, a plane-wave PAW code, at 420 eV, with one mean-value k-point in each supercell. In every functional the cell is held at r²SCAN's lattice, and the host's sites and the distances between them are r²SCAN's. At each charge r²SCAN relaxed many starts in the small cell (sites, bonds made or broken, spins and random moves), and the best of those in the main cell. HSE06 then relaxed the best few at the charges that might be stable, with further starts where a carrier might settle on one atom. PBE0, whose gap is wider, relaxed HSE06's lowest states again. Charged cells have Kumagai and Oba's correction (Phys. Rev. B 89, 195205), by our own code, with the static permittivity. Band edges are the perfect crystal's in the same functional, a hybrid's from a coarse mesh plus r²SCAN's change to a fine one, and they aren't shifted to the measured gap. As a check of the size, r²SCAN's lowest structures were relaxed again in the large cell. There is no spin–orbit coupling, dispersion term or vibrational energy. Each run's spin is collinear and fixed. Open shells with no net spin were tried only on dangling bonds in a covalent crystal, or where some moments had turned over by themselves. Holes on separate anions were mostly tried only with parallel spins, so their net spin is undecided.", "known_error": "Against 60 measured levels of pairs, most of them in Si and none a deep one in an oxide, this method's HSE06 missed by 0.09 eV on average and by at most 0.42, so close levels or spins may be in the wrong order, and 14 of the 60 came out metastable or at or beyond a band's edge. Against 18 measured binding energies HSE06 missed by 0.21 eV on average and by at most 0.74, nearly always binding too strongly. Other functionals' values weren't checked against measurements. Levels in wide-gap oxides and nitrides are probably less sure, since they move with the share of exact exchange. The large cell moved about 95% of r²SCAN's levels and bindings by 0.09 eV or less, though it tends to move a layered host's further. Searching 61 defects again, with three times the random moves, found a lower state in HSE06 for 5 of them, by 0.2 to 0.5 eV, and at 7 of 183 stable charges.", "definitions": "The two parts are nearest neighbours of their kinds of site, and an interstitial lies beside its partner or on an atom beside it. A binding energy is the separate parts' energy less the pair's, so it's positive where they attract. At a fixed charge the parts share it in the cheapest way that their counted states allow, which may leave a hole (h⁺) or an electron (e⁻) to the crystal. At a given Fermi level each has its own stable charge, and electrons come and go at that level. A neutral defect is the lowest of its neutral state and its charged ones with their carriers given to the crystal, at the band's edge or self-trapped. Each charge has the lowest sites, shape and spin that were found for it, so a level may join states on unlike sites. Levels are thermodynamic. Stable charges, structures and unlabelled values are HSE06's. A level at or just beyond an edge is of a localised state, and may lie inside the real gap, above all where HSE06's is too narrow. Another functional's values are for the same charges, from its own valence band, and may lie outside its own gap. They're left out where no such state was obtained in it, or its lowest isn't counted. A state isn't counted if a carrier has over 30% of its weight spread on the far half of the atoms, so shallow, hydrogen-like levels are missing, and such a donor or acceptor shows as charged across the gap. Nor is one in which the host breaks down at an extreme charge, by joining its anions with more holes than the parts bring or by further atoms leaving their sites, though most that have a milder charge's shape do count, as do most pairs with v_O at +2. Such states weren't searched in full. A state's energy is its cell's less the perfect cell's, with its electrons exchanged at the valence band's top and no reservoir for its atoms. Its nearest atoms are in Å from its middle. An atom's moment is the spin in its share of the cell, which can be a neighbour's dangling bond's. A small v is a vacancy.", "notes_with_values_in_HSE06_unless_they_name_another_method": ["Some of these results are doubtful; see the notes after them."], "band_gap_eV": {"HSE06": 5.6, "PBE0": 6.32, "r2SCAN": 4.88}, "binding_energies": {"at_fixed_charge": [{"reaction": "C_N(+5) + Ga_Al(0) → C_N–Ga_Al(+5)", "binding_eV": {"HSE06": 0.94, "PBE0": 0.94, "r2SCAN": 0.84, "r2SCAN_in_the_large_cell": 0.96}}, {"reaction": "C_N(+1) + Ga_Al(0) → C_N–Ga_Al(+1)", "binding_eV": {"HSE06": 0.23, "PBE0": 0.22, "r2SCAN": 0.27, "r2SCAN_in_the_large_cell": 0.27}}, {"reaction": "C_N(0) + Ga_Al(0) → C_N–Ga_Al(0)", "binding_eV": {"HSE06": 0.23, "PBE0": 0.23, "r2SCAN": 0.25, "r2SCAN_in_the_large_cell": 0.26}}, {"reaction": "C_N(-1) + Ga_Al(0) → C_N–Ga_Al(-1)", "binding_eV": {"HSE06": 0.26, "PBE0": 0.26, "r2SCAN": 0.28, "r2SCAN_in_the_large_cell": 0.28}}], "by_fermi_level_in_HSE06": [{"fermi_level": "the valence band's top", "reaction": "C_N(+5) + Ga_Al(0) → C_N–Ga_Al(+5)", "binding_eV": {"HSE06": 0.94}}, {"fermi_level": "mid-gap", "reaction": "C_N(-1) + Ga_Al(0) → C_N–Ga_Al(-1)", "binding_eV": {"HSE06": 0.26}}, {"fermi_level": "the conduction band's bottom", "reaction": "C_N(-1) + Ga_Al(0) → C_N–Ga_Al(-1)", "binding_eV": {"HSE06": 0.26}}], "between_neutral_defects_in_HSE06": {"binding_eV": {"HSE06": 0.23}, "with_their_carriers_in_the_crystal": []}, "further_apart_in_r2SCAN": {"charge": -1, "about": "Some pairings beyond nearest neighbours, on the nearest pair's kinds of site, each relaxed once at its spin, with no search. A negative energy means that it's bound more strongly.", "pairings": [{"sites_apart_Å": 3.08, "energy_above_the_nearest_pair_eV": {"r2SCAN": 0.28}}, {"sites_apart_Å": 3.64, "energy_above_the_nearest_pair_eV": {"r2SCAN": 0.26}}, {"sites_apart_Å": 4.37, "energy_above_the_nearest_pair_eV": {"r2SCAN": 0.28}}, {"sites_apart_Å": 4.37, "energy_above_the_nearest_pair_eV": {"r2SCAN": 0.29}}]}}, "stable_charges_in_HSE06": [5, 1, 0, -1], "charge_transition_levels": [{"transition": "(+5/+1)", "above_valence_band_eV": {"HSE06": 0.4, "PBE0": 0.78, "r2SCAN": -0.34, "r2SCAN_in_the_large_cell": -0.34}, "below_conduction_band_in_HSE06_eV": 5.2}, {"transition": "(+1/0)", "above_valence_band_eV": {"HSE06": 0.7, "PBE0": 1.07, "r2SCAN": 0.25, "r2SCAN_in_the_large_cell": 0.24}, "below_conduction_band_in_HSE06_eV": 4.9}, {"transition": "(0/-1)", "above_valence_band_eV": {"HSE06": 1.66, "PBE0": 2.03, "r2SCAN": 1.2, "r2SCAN_in_the_large_cell": 1.2}, "below_conduction_band_in_HSE06_eV": 3.94}], "levels_of_metastable_charges_between": [{"transition": "(+5/+4)", "above_valence_band_eV": {"HSE06": 0.51, "r2SCAN": -0.4}, "below_conduction_band_in_HSE06_eV": 5.09}, {"transition": "(+4/+3)", "above_valence_band_eV": {"HSE06": 0.34, "r2SCAN": -0.15}, "below_conduction_band_in_HSE06_eV": 5.26}, {"transition": "(+3/+2)", "above_valence_band_eV": {"HSE06": 0.86, "r2SCAN": -0.36}, "below_conduction_band_in_HSE06_eV": 4.74}], "parts_alone": {"C_N": {"stable_charges_in_HSE06": [5, 4, 1, 0, -1], "charge_transition_levels": [{"transition": "(+5/+4)", "above_valence_band_eV": {"HSE06": 0.11, "PBE0": 0.48, "r2SCAN": -0.63, "r2SCAN_in_the_large_cell": -0.66}, "below_conduction_band_in_HSE06_eV": 5.49}, {"transition": "(+4/+1)", "above_valence_band_eV": {"HSE06": 0.26, "PBE0": 0.64, "r2SCAN": -0.43, "r2SCAN_in_the_large_cell": -0.46}, "below_conduction_band_in_HSE06_eV": 5.33}, {"transition": "(+1/0)", "above_valence_band_eV": {"HSE06": 0.71, "PBE0": 1.08, "r2SCAN": 0.24, "r2SCAN_in_the_large_cell": 0.24}, "below_conduction_band_in_HSE06_eV": 4.89}, {"transition": "(0/-1)", "above_valence_band_eV": {"HSE06": 1.69, "PBE0": 2.06, "r2SCAN": 1.22, "r2SCAN_in_the_large_cell": 1.22}, "below_conduction_band_in_HSE06_eV": 3.91}], "levels_of_metastable_charges_between": [{"transition": "(+4/+3)", "above_valence_band_eV": {"HSE06": 0.43, "PBE0": 0.81, "r2SCAN": -0.13, "r2SCAN_in_the_large_cell": -0.15}, "below_conduction_band_in_HSE06_eV": 5.16}, {"transition": "(+3/+2)", "above_valence_band_eV": {"HSE06": 0.47, "PBE0": 0.85, "r2SCAN": -0.67, "r2SCAN_in_the_large_cell": -0.75}, "below_conduction_band_in_HSE06_eV": 5.12}]}, "Ga_Al": {"stable_charges_in_HSE06": [0], "charge_transition_levels": []}}, "states": [{"method": "HSE06", "charge": 5, "stable_for_fermi_levels_eV": [0.0, 0.4], "net_spin_μB": 0, "structure": "One C lies between the sites, with 2 N at 1.23 Å, 1 Al at 2.32 Å and 1 Ga at 2.33 Å. One Ga lies between the sites, with 3 N at 1.93 to 2.39 Å, 1 C at 2.33 Å and 1 Al at 2.61 Å. A 4-fold site of N is empty, 2.67 Å from the C and 1.29 Å from the Ga. A 4-fold site of Al is empty, 1.11 Å from the C and 1.25 Å from the Ga. The two empty sites are 1.89 Å apart. Those two atoms are 2.33 Å apart. Of the host's other atoms, these have drawn together: Al–N from 3.08 to 2.10 Å and Al–N from 3.08 to 2.26 Å. Of the host's other atoms, these have drawn apart: Al–N from 1.90 to 3.00 Å.", "energy_eV": {"HSE06": -3108.217}, "of_which_Kumagai_Oba_correction_eV": 4.71, "nearest_atoms": ["C 0.60 0.90 0.99", "Ga -0.47 -0.12 -0.80", "N 1.29 1.26 0.04", "N 0.06 0.58 2.05", "N -1.67 1.35 -0.51", "Al 1.62 -2.27 0.23", "Al -1.78 -2.26 0.23", "N -0.13 0.48 -2.83", "Al 1.76 1.57 2.89", "Al -1.75 1.49 -2.41", "Al -0.07 -1.39 -3.10", "Al 1.49 1.41 -2.94"], "next_state_found": {"method": "HSE06", "higher_by_eV": {"HSE06": 0.27}, "net_spin_μB": 0, "structure": "One C lies between the sites, with 2 N at 1.33 to 1.37 Å, 1 Ga at 1.92 Å and 1 Al at 2.23 Å. One Ga lies 0.57 Å from a 4-fold site of Al, with 2 N at 1.81 to 1.86 Å and 1 C at 1.92 Å. A 4-fold site of N is empty, 2.00 Å from the C and 1.97 Å from the Ga. Those two atoms are 1.92 Å apart. Of the host's other atoms, these have drawn together: Al–N from 3.08 to 2.09 Å and Al–N from 3.08 to 2.13 Å. Of the host's other atoms, these have drawn apart: Al–N from 1.90 to 3.15 Å."}}, {"method": "HSE06", "charge": 4, "stable_for_fermi_levels_eV": null, "net_spin_μB": 1, "structure": "One C lies 0.75 Å from a 4-fold site of Al, with 2 N at 1.32 to 1.34 Å and 1 Ga at 1.98 Å. One Ga lies between the sites, with 2 N at 1.94 to 2.19 Å, 1 C at 1.98 Å and 2 Al at 2.61 to 2.63 Å. A 4-fold site of N is empty, 2.31 Å from the C and 1.27 Å from the Ga. Those two atoms are 1.98 Å apart. Of the host's other atoms, these have drawn together: Al–N from 3.08 to 2.11 Å. Its largest moments, in μB, are 0.28 on C, 0.16 on Ga and 0.12 on N.", "energy_eV": {"HSE06": -3107.708}, "of_which_Kumagai_Oba_correction_eV": 3.208}, {"method": "HSE06", "charge": 3, "stable_for_fermi_levels_eV": null, "net_spin_μB": 0, "structure": "One C lies 0.72 Å from a 4-fold site of Al, with 2 N at 1.37 to 1.38 Å and 1 Ga at 1.89 Å. One Ga lies between the sites, with 1 C at 1.89 Å, 2 N at 2.00 to 2.29 Å and 2 Al at 2.51 to 2.63 Å. A 4-fold site of N is empty, 2.28 Å from the C and 1.18 Å from the Ga. Those two atoms are 1.89 Å apart. Of the host's other atoms, these have drawn together: Al–N from 3.08 to 2.23 Å.", "energy_eV": {"HSE06": -3107.368}, "of_which_Kumagai_Oba_correction_eV": 1.841}, {"method": "HSE06", "charge": 2, "stable_for_fermi_levels_eV": null, "net_spin_μB": 3, "structure": "One C lies on a 4-fold site of N, with 1 Ga at 2.13 Å and 3 Al at 2.13 to 2.20 Å. One Ga lies on a 4-fold site of Al, with 3 N at 1.89 to 1.90 Å and 1 C at 2.13 Å. Those two atoms are 2.13 Å apart. Its largest moments, in μB, are 1.82 on C.", "energy_eV": {"HSE06": -3106.512}, "of_which_Kumagai_Oba_correction_eV": 0.867}, {"method": "HSE06", "charge": 1, "stable_for_fermi_levels_eV": [0.4, 0.7], "net_spin_μB": 2, "structure": "One C lies on a 4-fold site of N, with 3 Al at 1.98 to 2.15 Å and 1 Ga at 2.00 Å. One Ga lies on a 4-fold site of Al, with 3 N at 1.90 to 1.94 Å and 1 C at 2.00 Å. Those two atoms are 2.00 Å apart. Its largest moments, in μB, are 1.22 on C.", "energy_eV": {"HSE06": -3106.602}, "of_which_Kumagai_Oba_correction_eV": 0.24, "nearest_atoms": ["C -0.79 0.53 -0.29", "Ga 0.79 -0.53 0.29", "N 0.74 -2.32 -0.35", "N 2.31 0.48 -0.35", "N 0.73 -0.44 2.22", "Al -0.87 2.42 0.29", "Al -2.50 -0.51 0.31", "Al -0.82 0.48 -2.44"]}, {"method": "HSE06", "charge": 0, "stable_for_fermi_levels_eV": [0.7, 1.66], "net_spin_μB": 1, "structure": "One C lies on a 4-fold site of N, with 1 Ga at 1.93 Å and 3 Al at 1.94 to 2.04 Å. One Ga lies on a 4-fold site of Al, with 1 C at 1.93 Å and 3 N at 1.95 to 1.96 Å. Those two atoms are 1.93 Å apart. Its largest moments, in μB, are 0.61 on C.", "energy_eV": {"HSE06": -3105.899}, "of_which_Kumagai_Oba_correction_eV": 0, "nearest_atoms": ["C -0.80 0.47 -0.28", "Ga 0.80 -0.47 0.28", "Al -0.78 2.34 0.24", "N 2.38 0.47 -0.36", "Al -2.42 -0.50 0.21", "N 0.78 -2.31 -0.36", "N 0.78 -0.46 2.24", "Al -0.84 0.46 -2.32"], "next_state_found": {"method": "HSE06", "higher_by_eV": {"HSE06": 0.05}, "net_spin_μB": 1, "structure": "One Ga lies on a 4-fold site of Al, with 3 N at 1.93 to 1.96 Å and 1 C at 2.00 Å. One C lies on a 4-fold site of N, with 3 Al at 1.94 to 1.96 Å and 1 Ga at 2.00 Å. Those two atoms are 2.00 Å apart. Its largest moments, in μB, are 0.59 on C."}}, {"method": "HSE06", "charge": -1, "stable_for_fermi_levels_eV": [1.66, 5.6], "net_spin_μB": 0, "structure": "One C lies on a 4-fold site of N, with 3 Al at 1.89 Å and 1 Ga at 1.92 Å. One Ga lies on a 4-fold site of Al, with 1 C at 1.92 Å and 3 N at 1.98 Å. Those two atoms are 1.92 Å apart.", "energy_eV": {"HSE06": -3104.243}, "of_which_Kumagai_Oba_correction_eV": 0.165, "nearest_atoms": ["C 0.00 0.00 0.96", "Ga 0.00 0.00 -0.96", "Al -1.57 0.91 1.49", "Al 1.57 0.91 1.49", "Al 0.00 -1.81 1.49", "N -1.60 0.93 -1.66", "N 1.60 0.93 -1.66", "N 0.00 -1.85 -1.66"]}, {"method": "HSE06", "charge": -2, "stable_for_fermi_levels_eV": null, "net_spin_μB": 1, "structure": "One C lies on a 4-fold site of N, with 3 Al at 1.89 to 1.92 Å and 1 Ga at 1.91 Å. One Ga lies on a 4-fold site of Al, with 1 C at 1.91 Å and 3 N at 1.97 to 2.00 Å. Those two atoms are 1.91 Å apart. No atom near it has a moment of 0.1 μB.", "energy_eV": {"HSE06": -3097.534}, "of_which_Kumagai_Oba_correction_eV": 0.678}], "search": {"charges_tried": [-3, -2, -1, 0, 1, 2, 3, 4, 5, 6, 7], "r2SCAN_relaxations_in_the_small_cell": 682, "r2SCAN_relaxations_in_the_main_cell": 65, "HSE06_relaxations": 34}, "host_crystal": {"lattice": "relaxed in r²SCAN", "primitive_cell_Å": ["3.1066 0.0000 0.0000", "-1.5533 2.6904 0.0000", "0.0000 0.0000 4.9785"], "atoms_Å": ["Al 0.0000 1.7936 0.0010", "Al 1.5533 0.8968 2.4902", "N 0.0000 1.7936 1.9008", "N 1.5533 0.8968 4.3900"], "static_permittivity_in_r2SCAN_xx_yy_zz": [7.7, 7.7, 9.1], "supercells": {"small": {"atoms": 72, "nearest_image_Å": 9.6}, "main": {"atoms": 160, "nearest_image_Å": 12.4, "matrix": [[-4, 0, 0], [1, -2, 2], [2, 5, 0]], "k_point": [0.188, 0.145, 0.25]}, "large": {"atoms": 320, "nearest_image_Å": 15.9}}}, "notes_on_the_results": {"notes_with_values_in_HSE06_unless_they_name_another_method": ["C_N–Ga_Al(+5) has a charge correction of 4.7 eV, so its energy is less sure.", "C_N–Ga_Al(+5) fits a point charge poorly, so its correction may be off by 0.3 eV, by a rough estimate.", "C_N(+5) has a charge correction of 4.5 eV, so its energy is less sure.", "C_N(+5) fits a point charge poorly, so its correction may be off by 0.3 eV, by a rough estimate.", "C_N(+4) has a charge correction of 2.9 eV, so its energy is less sure.", "C_N(+4) fits a point charge poorly, so its correction may be off by 0.2 eV, by a rough estimate."]}, "run_times": ["search of many r²SCAN relaxations, four at a time, in the small cell, 14 runs (72 atoms): 327 to 1,352 s each on 16 vCPUs (AMD EPYC).", "r²SCAN relaxation, in the main cell, 72 runs: 19 to 267 s each on 8 vCPUs (AMD EPYC, Intel Xeon).", "HSE06 band edges, in the primitive cell (4 atoms): 8 s on 32 vCPUs (AMD EPYC).", "r²SCAN band edges, in the primitive cell, 2 runs (4 atoms): 6 to 10 s each on 32 vCPUs (AMD EPYC).", "HSE06 relaxation, in the main cell, 35 runs: 5 to 25 s each on one H100.", "r²SCAN relaxation, in the large cell: 29 s on 32 vCPUs (AMD EPYC).", "r²SCAN relaxation, in the large cell, 4 runs: 4 to 7 s each on one H100.", "PBE0 relaxation, in the main cell, 5 runs: 4 to 10 s each on one H100.", "PBE0 band edges, in the primitive cell (4 atoms): 9 s on 32 vCPUs (AMD EPYC)."]}